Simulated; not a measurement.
{"series": "Al(hfac)(CH3)* → Al(hfac)* + CH3* (hfac is hexafluoroacetylacetonate, C5HO2F6), on the clean faces of conductors", "what_changes": "the face", "about": "These values are gathered from the members' own records, and the series may have further members that aren't given here. A pair of members is compared in the methods that have both. The methods disagree on it if two put it in opposite orders, each by more than any stated margin, and it's otherwise too close to tell if one is within that margin. Signs are counted likewise. A percentage is null where the mean size is within the margin. Agreement between methods doesn't show that they're right.", "quantities": [{"quantity": "the reaction's energy, in eV", "methods_and_checks": ["Plane-wave PAW DFT. rev-vdW-DF2 made the structures and vibrations, from starts that learned potentials proposed, and r²SCAN+rVV10, optB88-vdW and RPBE are single points on those structures. optB88-vdW is close kin to rev-vdW-DF2, so their agreement shows little, and RPBE has no dispersion, so it binds large fragments too weakly. A star marks what is adsorbed. Each fragment is alone in its cell on a clean face, where a film that grows is crowded and rough. Energies are electronic, with no zero-point energy unless they say so. Against 9 binding energies of H, O and small molecules on Ru, Rh and Ir, derived from measurements, the mean absolute error was 0.33 eV (29% of the mean size) in rev-vdW-DF2, 0.49 (43%) in r²SCAN+rVV10, 0.33 (29%) in optB88-vdW and 0.29 (25%) in RPBE. In rev-vdW-DF2, all of them were too strong. RPBE's error is mostly that of NH₃ and two alkanes, which it binds too weakly or not at all. In rev-vdW-DF2, 7 differences between them of over 0.2 eV (0.61 on average) were 25% off, and 100% had the right sign. So rev-vdW-DF2 missed our pass mark (0.2 eV and 25%, with differences under 50% off and 85% right in sign). Trends between faces are barely tested. No measured case had a halogen, a precursor or a large ligand, or was on Mo or a compound. In all 26 whole reactions that were checked against tabulated enthalpies (of metal halides, carbonyls and RuO₄), all four methods put the way from the gaseous precursor to the film too far uphill, by a mean 1.6 to 1.9 eV a molecule (47% to 57% of the mean size). Their spread doesn't show this error, and how it's shared among the steps is unknown."], "members": [{"member": "Cu(111)", "rev-vdW-DF2": 0.69, "r²SCAN+rVV10": 0.65, "optB88-vdW": 0.89, "RPBE": 0.43}, {"member": "Rh(100)", "rev-vdW-DF2": 0.47, "r²SCAN+rVV10": 0.36, "optB88-vdW": 0.6, "RPBE": 0.73}, {"member": "Rh(111)", "rev-vdW-DF2": 0.48, "r²SCAN+rVV10": 0.46, "optB88-vdW": 0.61, "RPBE": 0.77}, {"member": "Rh(211)", "rev-vdW-DF2": -0.47, "r²SCAN+rVV10": -0.42, "optB88-vdW": -0.44, "RPBE": -0.54}, {"member": "Ru(0001)", "rev-vdW-DF2": 0.13, "r²SCAN+rVV10": 0.1, "optB88-vdW": 0.29, "RPBE": 0.54}, {"member": "η₂-CuAl(001)", "rev-vdW-DF2": 0.64, "r²SCAN+rVV10": 0.86, "optB88-vdW": 0.64, "RPBE": 0.68}, {"member": "θ-CuAl₂(001)", "rev-vdW-DF2": 0.93, "r²SCAN+rVV10": 0.92, "optB88-vdW": 1.05, "RPBE": 0.88}, {"member": "θ-CuAl₂(101)", "rev-vdW-DF2": 0.58, "r²SCAN+rVV10": 0.44, "optB88-vdW": 0.7, "RPBE": 0.48}], "agreement": {"margin": 0.05, "all methods but RPBE": {"on_each_member's_sign": {"agree": 8, "disagree": 0}, "on_each_pair's_order": {"agree": 22, "disagree": 2, "too_close_to_tell": 4}}, "all methods": {"on_each_member's_sign": {"agree": 8, "disagree": 0}, "on_each_pair's_order": {"agree": 16, "disagree": 9, "too_close_to_tell": 3}}, "r²SCAN+rVV10 against rev-vdW-DF2": {"on_each_member's_sign": {"agree": 8, "disagree": 0}, "on_each_pair's_order": {"agree": 25, "disagree": 0, "too_close_to_tell": 3}, "mean_difference": -0.01, "mean_absolute_difference_as_percent_of_the_mean_size": 14.1, "mean_absolute_difference_in_changes_between_members_as_percent_of_their_mean_size": 25.9}, "optB88-vdW against rev-vdW-DF2": {"on_each_member's_sign": {"agree": 8, "disagree": 0}, "on_each_pair's_order": {"agree": 23, "disagree": 1, "too_close_to_tell": 4}, "mean_difference": 0.111, "mean_absolute_difference_as_percent_of_the_mean_size": 20.3, "mean_absolute_difference_in_changes_between_members_as_percent_of_their_mean_size": 15.8}, "RPBE against rev-vdW-DF2": {"on_each_member's_sign": {"agree": 8, "disagree": 0}, "on_each_pair's_order": {"agree": 17, "disagree": 7, "too_close_to_tell": 4}, "mean_difference": 0.065, "mean_absolute_difference_as_percent_of_the_mean_size": 33.7, "mean_absolute_difference_in_changes_between_members_as_percent_of_their_mean_size": 58.4}}}, {"quantity": "the barrier, as the rise from the reactants to the highest of them, the top and the products, in eV", "methods_and_checks": ["Plane-wave PAW DFT. rev-vdW-DF2 made the structures and vibrations, from starts that learned potentials proposed, and r²SCAN+rVV10, optB88-vdW and RPBE are single points on those structures. optB88-vdW is close kin to rev-vdW-DF2, so their agreement shows little, and RPBE has no dispersion, so it binds large fragments too weakly. A star marks what is adsorbed. Each fragment is alone in its cell on a clean face, where a film that grows is crowded and rough. Energies are electronic, with no zero-point energy unless they say so. Against 15 barriers of small molecules on Ru, Rh, Ir and NiAl, derived from measurements (three are those of functionals that match molecular beams, one of them RPBE), the mean absolute error was 0.41 eV (46% of the mean size) in rev-vdW-DF2, 0.50 (55%) in r²SCAN+rVV10, 0.35 (39%) in optB88-vdW and 0.16 (18%) in RPBE. On average rev-vdW-DF2 put the 7 from the gas 0.56 eV (77%) too low, the 5 splittings on the surface 0.29 eV (31%) too low and the 3 recombinations 0.28 eV (22%) too high. In rev-vdW-DF2, 29 differences between them of over 0.2 eV (0.87 on average) were 58% off, and 86% had the right sign. So rev-vdW-DF2 missed our pass mark (0.2 eV and 25%, with differences under 50% off and 85% right in sign). RPBE met it. Trends between faces are barely tested. No measured case had a halogen, a precursor or a large ligand, or was on Mo or a silicide. In all 26 whole reactions that were checked against tabulated enthalpies (of metal halides, carbonyls and RuO₄), all four methods put the way from the gaseous precursor to the film too far uphill, by a mean 1.6 to 1.9 eV a molecule (47% to 57% of the mean size). Their spread doesn't show this error, and how it's shared among the steps is unknown."], "members": [{"member": "Cu(111)", "rev-vdW-DF2": 0.91, "r²SCAN+rVV10": 0.94, "optB88-vdW": 1.06, "RPBE": 0.72}, {"member": "Rh(100)", "rev-vdW-DF2": 0.69, "r²SCAN+rVV10": 0.65, "optB88-vdW": 0.81, "RPBE": 0.9}, {"member": "Rh(111)", "rev-vdW-DF2": 0.69, "r²SCAN+rVV10": 0.7, "optB88-vdW": 0.72, "RPBE": 0.77}, {"member": "Rh(211)", "rev-vdW-DF2": 0.04, "r²SCAN+rVV10": 0.07, "optB88-vdW": 0.08, "RPBE": 0.05}, {"member": "Ru(0001)", "rev-vdW-DF2": 0.89, "r²SCAN+rVV10": 0.85, "optB88-vdW": 0.98, "RPBE": 1.15}, {"member": "η₂-CuAl(001)", "rev-vdW-DF2": 1.26, "r²SCAN+rVV10": 1.38, "optB88-vdW": 1.28, "RPBE": 1.1}, {"member": "θ-CuAl₂(001)", "r²SCAN+rVV10": 1.37, "optB88-vdW": 1.66, "RPBE": 1.45}, {"member": "θ-CuAl₂(101)", "rev-vdW-DF2": 0.89, "r²SCAN+rVV10": 0.78, "optB88-vdW": 0.95, "RPBE": 0.83}]}]}